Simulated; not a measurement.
{"formula": "CsGaTe2", "space_group": "C2/c", "property": "relaxed structure and formation energy", "method": {"name": "r²SCAN+rVV10", "program": "dft"}, "notes": ["A learned potential took the relaxation's first steps, and DFT finished it. No distortion of lower symmetry was looked for, except any that an order of spins or orbitals brings, so the crystal may be unstable against one.", "The values with spin–orbit coupling rest on a further run, with no atom moved. All the others leave it out.", "The hull is built from a list of measured and predicted phases of these elements, in the same method. Most of those were relaxed by a learned potential and then loosely by DFT, which in a few left the potential's cell as it was.", "A label such as Cs1 counts that element's sites, in the structure's order.", "The formation energy is relative to bcc Cs, α-Ga and trigonal Te.", "The gap in r²SCAN+rVV10 is typically 20 to 30% too narrow, by our tests.", "With spin–orbit coupling a gap in r²SCAN+rVV10 is usually too narrow, so it needn't be nearer the real one than the gap without."], "caution": "Some of these results are doubtful; see the notes after them.", "values": {"formation_energy_eV_per_atom": -0.896, "energy_above_hull_meV_per_atom": 0, "cohesive_energy_eV_per_atom": 3.1, "band_gap_eV": 1.82, "gap_is_direct": true, "least_direct_gap_eV": 1.82, "density_g_per_cm3": 4.88, "volume_Å3_per_atom": 38.91, "magnetic_order": "none", "formation_energy_with_spin_orbit_eV_per_atom": -0.89, "band_gap_with_spin_orbit_eV": 1.69, "least_direct_gap_with_spin_orbit_eV": 1.69, "dimensions_of_bonding": 3, "is_polar": false, "nearest_neighbours_Å": {"Ga–Te": 2.6, "Cs–Te": 3.8}, "neighbours": {"Cs1": "8 Te at 3.80 to 4.21 Å and 2 Cs at 4.19 and 4.20 Å", "Cs2": "8 Te at 3.89 to 4.22 Å and 2 Cs at 4.19 and 4.20 Å", "Ga1 and Ga2": "4 Te at 2.60 to 2.65 Å [GaTe₄ tetrahedron, angles 104 to 115°]", "Te1, Te2, Te3, Te4 and Te5": "2 Ga at 2.60 to 2.65 Å (102 to 106° apart) and 4 Cs at 3.80 to 4.22 Å"}, "lowest_mixture_of_other_formulas": [{"formula": "Cs4Ga2Te5", "space_group": "P-1", "share_of_atoms": 0.55, "formation_energy_eV_per_atom": -1.016, "structure_is_by_analogy": true}, {"formula": "CsGa3Te5", "space_group": "P2_1/c", "share_of_atoms": 0.45, "formation_energy_eV_per_atom": -0.609, "structure_is_by_analogy": true}], "energy_above_that_mixture_meV_per_atom": -63}, "measured": ["Measured at an unlisted temperature: a = 11.812 Å, b = 11.809 Å, c = 17.860 Å and β = 99.44° (Wu et al., Zeitschrift für Kristallographie - New Crystal Structures 212, 91, 1997; COD 8104141). The relaxed volume is 1.3% larger. In the measured cell, the relaxed fractional coordinates put every atom within 0.05 Å of its measured place.", "Measured: volume 38.40 Å³/atom (diffraction)."], "structure": {"cell": {"a": 11.857, "b": 11.857, "c": 17.959, "beta": 99.49}, "sites": [["Cs", "8f", 0.0375, 0.1872, 0.4001], ["Cs", "8f", 0.2143, 0.4374, 0.1067], ["Ga", "8f", 0.1038, 0.1887, 0.6703], ["Ga", "8f", 0.1438, 0.4365, 0.8291], ["Te", "4e", 0, 0.4259, 0.25], ["Te", "4e", 0, 0.9485, 0.25], ["Te", "8f", 0.0433, 0.313, 0.9213], ["Te", "8f", 0.2077, 0.0622, 0.5802], ["Te", "8f", 0.2388, 0.1875, 0.2503]], "relaxed_in": "r²SCAN+rVV10", "before_relaxation": {"source": "a measured one from the Crystallography Open Database", "space_group": "C2/c", "cell": {"a": 11.812, "b": 11.809, "c": 17.86, "beta": 99.44}, "sites": [["Cs", "8f", 0.0372, 0.1877, 0.4], ["Cs", "8f", 0.2129, 0.4371, 0.1039], ["Ga", "8f", 0.1051, 0.1874, 0.6709], ["Ga", "8f", 0.1442, 0.4377, 0.8291], ["Te", "4e", 0, 0.4266, 0.25], ["Te", "4e", 0, 0.9472, 0.25], ["Te", "8f", 0.0426, 0.3124, 0.9186], ["Te", "8f", 0.2081, 0.0626, 0.5803], ["Te", "8f", 0.24, 0.1881, 0.2499]]}}, "notes_on_the_results": {"notes": ["Through its 4 Te, each Ga shares corners with 4 Ga (Ga–Te–Ga 102 to 106°). That count leaves out Cs.", "Only estimates put some other structures of this formula higher, so one may still be lower. They rest partly on a stored DFT result in the DFT code's r²SCAN, shifted by a fit to the scale of the DFT code's r²SCAN+rVV10, and partly on a structure that a learned potential relaxed, and DFT didn't. Of those with another symmetry than this one, the nearest is in space group I4/mcm, and is estimated to lie about 45 meV per atom higher.", "The relaxed crystal is itself among the listed phases, one from the Materials Project, and the Materials Project or the COD lists a sample in its space group.", "No moments survive from a start with parallel spins.", "The band gap is direct, at a point near k = (0, 0, 0.2). Here k is in the reciprocal axes of the conventional cell.", "Its band edges weren't searched for again with spin–orbit coupling, so its gap with that may be too wide."], "on_the_method": {"known_error": "On compounds with a large volume per atom in our tests, it missed measured formation enthalpies by 0.06 eV per atom and volumes by 1.7% on average. Its competing phases and elements may have used any of our builds. Put on one zero, their energies agreed within 0.13 meV per atom in nine of ten, but about one magnetic run in fifty ended in another state."}}, "run_times": {"relaxation_and_ground_state": ["The learned potential PET-MAD, first guess at the structure, which DFT may not use (32 atoms): 12 s on 4 vCPUs (AMD EPYC).", "r²SCAN+rVV10 single point, 2 runs (32 atoms, 9 k-points): 12 s and 17 s (spin-polarised) on 16 vCPUs (AMD EPYC).", "r²SCAN+rVV10 relaxation, 2 runs (32 atoms): 27 s (9 k-points, 7 steps) and 43 s (48 k-points, 5 steps) on 16 vCPUs (AMD EPYC).", "r²SCAN+rVV10 single point with band energies, 3 runs (32 atoms, 9 k-points): from 22 s (bands at 12 k-points) to 68 s (bands at 60 k-points) on 16 vCPUs, summing to 2.0 min.", "r²SCAN+rVV10+SOC single point with band energies (32 atoms, 9 k-points, bands at 12 k-points): 60 s on 16 vCPUs (AMD EPYC).", "Together these used 76 vCPU-minutes."]}}